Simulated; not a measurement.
{"formula": "Cd2ZnSe3", "space_group": "Imm2", "property": "point defect", "of": {"defect": "Al on Zn's site"}, "method": {"name": "r²SCAN+rVV10 supercell at one k-point, searched from several starting structures in PBEsol, corrected for its size, and set against HSE06's band edges", "program": "VASP 6.6.1, with our DFT code for the band edges and the permittivity, and pydefect 0.10.1 for the correction", "known_error": "Twenty donors' levels were 0.15 eV from measured ones on average, but the seven deeper than 0.1 eV were 0.4 off and the worst 1.4; formation energies were 0.5 eV off for Schottky and Frenkel pairs, nearly all in halides, and a like calculation of neutral oxygen vacancies was 0.8 eV off."}, "notes": ["Charges from +1 to −1 were calculated, in a supercell of 48 atoms whose images lie 10.3 Å apart. There, at one mean-value k-point, away from Γ, VASP relaxed twelve defect structures with PBEsol, and then, with r²SCAN+rVV10, the best at each charge that the defect held. A relaxation stops, often at its first step in the second functional, once it is predicted to gain under 4 meV more in the first or 8 meV in the second, and that gain is counted. One that runs out of steps may have up to 50 meV left. The size correction (after Kumagai and Oba) uses a static permittivity of 9.7 to 9.9 by axis.", "Only the nearest neighbours are listed, so longer bonds may be left out.", "The remaining notes are on the crystal's structure and ground state.", "The gap in r²SCAN+rVV10 is typically 20 to 30% too narrow, by our tests."], "caution": "Some of these results are doubtful; see the notes after them.", "structure": {"cell": {"a": 4.179, "b": 12.61, "c": 5.976}, "sites": [["Cd", "4d", 0, 0.3367, 0], ["Zn", "2a", 0, 0, 0.0014], ["Se", "2b", 0, 0.5, 0.7237], ["Se", "4d", 0, 0.1586, 0.7676]], "relaxed_in": "r²SCAN+rVV10", "starting_structure": "a calculated one from the Alexandria database"}, "values": {"host_band_gap_eV": 1.71, "stable_charges": [1, 0], "transition_levels": [{"charges": "+1/0", "above_valence_band_eV": 1.69, "below_conduction_band_eV": 0.02, "kind": "shallow donor"}], "formation_energy_with_fermi_level_at_valence_band_top_eV": {"+1": -1.39, "0": 0.31}, "formation_energy_with_fermi_level_in_mid_gap_eV": -0.53, "growth_for_these_energies": {"favours_the_defect": "most", "chemical_potentials_from_elements_at_0_K_eV": {"Al": -0.44, "Zn": -0.2}, "in_equilibrium_with": ["the phases into which the crystal would decompose, in its place", "elemental Cd", "solid CdSe from the Materials Project", "solid ZnSe from the Materials Project", "solid CdAl₂Se₄ from the Materials Project"]}}, "ground_state": {"method": "r²SCAN+rVV10", "program": "our DFT code", "energy_above_hull_meV_per_atom": 8, "magnetic_order": "none"}, "notes_on_the_results": {"notes": ["Aligned by the mean electrostatic potential, HSE06's valence-band top lies 0.29 eV below r²SCAN+rVV10's, and its conduction-band bottom 0.25 eV above r²SCAN+rVV10's, whose gap is 1.17 eV with the supercell's settings. Unless it is said below, a deep level stays put while those edges move, so its depth changes by that edge's shift.", "The level (+1/0) is shallow: no deeper state of its electron was found by a search that began in PBEsol, and a hydrogen-like model with a calculated band mass of 0.12 free-electron masses binds it by roughly 0.017 eV.", "At a charge of +1, it has 4 Se at 2.41 to 2.44 Å, where Zn had 4 Se at 2.44 to 2.48 Å.", "These energies put the crystal 8 meV per atom above its competing phases of other formulas, which is within the functional's error, so it is taken as level with them, which narrows the chemical potentials' range or fixes them.", "With the Fermi level at the valence-band top, the formation energy is 3.99 eV at a charge of −1. By these runs that charge is never stable, and in a larger cell the defect may not keep it.", "With the Fermi level less than 1.39 eV above the valence-band top its energy is below zero, so it would form until it had pushed the Fermi level back."]}, "run_times": {"this_property": ["Our DFT code, r²SCAN single point, 2 runs (6 atoms): 7 s (64 k-points) and 7 s (243 k-points) on 4 vCPUs.", "Our DFT code, r²SCAN single point with band energies (6 atoms, 64 k-points, bands at 78 k-points): 6 s on 16 vCPUs (AMD EPYC).", "Our DFT code, r²SCAN single point with band energies, 2 runs (6 atoms, bands at 4 k-points): 8 s (64 k-points) and 11 s (135 k-points) on 4 vCPUs.", "Our DFT code, HSE06 single point (6 atoms, 135 k-points): 52 s on 16 vCPUs (AMD EPYC).", "Our DFT code, r²SCAN DFPT Γ-point phonons, permittivity and Born charges with their ground state (6 atoms, 144 k-points, 576-point k-mesh for the density and further k-points of its own for the field's response): 87 s on 16 vCPUs (AMD EPYC).", "pydefect, finite-size charge corrections, 11 runs: 2 to 3 s each on 4 vCPUs (AMD EPYC), summing to 32 s.", "Its runs, timed or not, include those on the perfect crystal, and any on an element, but not those behind its hull of competing phases."]}}